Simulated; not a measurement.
{"formula": "C9H8N2O7", "space_group": "Fdd2", "property": "spin–orbit splittings at the band edges", "method": {"name": "r²SCAN with spin–orbit coupling", "program": "dft", "known_error": "In our tests on 11 semiconductors with no atom heavier than tellurium, r²SCAN's split-off energies were typically 5% under the measured ones (in Carrier and Wei, arXiv:cond-mat/0403409), while its gaps are usually too narrow, and its spin splittings have had only one test against measurement (Sakano et al., arXiv:1205.3005)."}, "notes": ["The bands, and so the gap, were made self-consistent with spin–orbit coupling, with no atom moved.", "The remaining notes are on the crystal's structure and ground state.", "In a crystal of molecules, the gap in r²SCAN+rVV10 was typically 35 to 45% narrower than by G₀W₀ in our tests."], "structure": {"cell": {"a": 13.173, "b": 14.254, "c": 10.178}, "sites": [["C", "8a", 0, 0, 0], ["C", "16b", 0.007, 0.2197, 0.2378], ["C", "16b", 0.0228, 0.136, 0.6166], ["C", "16b", 0.0657, 0.2342, 0.6438], ["C", "16b", 0.0777, 0.3683, 0.1861], ["H", "16b", 0.0116, 0.1233, 0.5118], ["H", "16b", 0.0689, 0.2775, 0.5555], ["H", "16b", 0.0707, 0.0796, 0.6549], ["H", "16b", 0.1084, 0.4836, 0.9358], ["O", "8a", 0, 0, 0.8833], ["O", "16b", 0.0053, 0.1432, 0.2881], ["O", "16b", 0.0808, 0.0144, 0.081], ["O", "16b", 0.1068, 0.1779, 0.9358], ["N", "16b", 0.0845, 0.2854, 0.2569]], "relaxed_in": "r²SCAN+rVV10", "starting_structure": "a measured one from the Crystallography Open Database"}, "values": {"r²SCAN_gap_without_the_coupling_eV": 4.65, "r²SCAN_gap_with_the_coupling_eV": 4.65, "valence_top_at": "Γ", "conduction_bottom_at": "Γ", "valence_spin_splitting_meV": 0, "valence_spin_splitting_coefficient_α_eV_Å": "under 0.05", "conduction_spin_splitting_meV": 0, "conduction_spin_splitting_coefficient_α_eV_Å": "under 0.05"}, "ground_state": {"method": "r²SCAN+rVV10", "program": "dft", "energy_above_hull_meV_per_atom": 323, "magnetic_order": "none"}, "notes_on_the_results": {"notes": ["Without the coupling, neither edge is a threefold level that lies clear of the other bands, so no split-off energy is given.", "Spins at the valence edge: the band's two branches lie within 1 meV of each other. Near Γ they have no splitting that is linear in k, or one with a coefficient under 0.05 eV Å.", "Spins at the conduction edge: the band's two branches lie within 1 meV of each other. Near Γ they have no splitting that is linear in k, or one with a coefficient under 0.05 eV Å."]}, "run_times": {"this_property": ["r²SCAN single point (52 atoms, 3×3×3 k-mesh): 24 s on 4 vCPUs (Intel Xeon).", "r²SCAN single point (52 atoms, 105 k-points): 23 s on 16 vCPUs (Intel Xeon).", "r²SCAN single point with band energies, 2 runs (52 atoms, 3×3×3 k-mesh): 14 s (bands at 4 k-points) and 36 s (bands at 50 k-points) on 16 vCPUs (Intel Xeon).", "r²SCAN+SOC single point with band energies (52 atoms, 3×3×3 k-mesh, with a search for the band edges over many further k-points): 1.9 min on 16 vCPUs (Intel Xeon).", "Together these used 52 vCPU-minutes."]}}